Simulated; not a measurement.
{"material": "amorphous SiO₂/largely crystalline HfO₂ with an oxide layer of 75% Dy and 25% Sc", "family": "dipole layers between amorphous silica and largely crystalline hafnia", "design": {"dopant": "Sc", "codopant": "Dy", "share": 75}, "added_cations_1e14_per_cm2": {"Dy": 5.44, "Sc": 1.81}, "method": "Learned potentials made this structure. NEP89 quenched the two films, and PET-MAD relaxed them, and then, with every mass set to 25 u, melted the middle of the stack at 5000 K, held it at 3200 K for 4.5 ps, cooled it to 1400 K in 9 ps and then to 100 K, and relaxed it. r²SCAN in our DFT code at 500 eV (PAW, Γ point, dipole correction) then relaxed it for up to 12 steps, towards 0.12 eV/Å. Atoms tagged 0 stayed where the potentials put them, and those tagged 2 moved as one body. The undoped stacks' and crystalline oxides' values were calculated beforehand in our DFT code, with the same PAW files. A threshold shift is the vacuum step of a blank, which is the same stack with a layer of HfO₂, less this stack's. The learned potential is poor for open 4f shells, so it melted Y in place of Dy, and only the DFT relaxation tells the two apart. There Dy is trivalent, with its 4f electrons held in the core, so their levels are left out of the gap.", "check_against_measurements": "This method missed its check: for six elements, differences between mean shifts were 0.32 V off, where 0.25 was allowed and predicting no change gives 0.44. That supports a large change's direction, and not its size. The other quantities are unchecked. Measured with Dy alone, in other stacks: about −0.25 V from a 1 nm cap, of which an unknown share reached the interface (Van Elshocht et al., Journal of Vacuum Science and Technology B 27, 209, 2009). Measured with Sc alone, in other stacks: −0.05 V for a whole film of its oxide, with fixed charge taken out (Adachi et al., ECS Transactions 11(4), 157, 2007).", "limits": "There is no silicon channel, gate metal or fixed charge, and the layer was put at the interface by hand. The potentials have no explicit long-range electrostatics. PET-MAD's energies favour large dipoles more than r²SCAN's do, so it probably exaggerates differences between layers. The slab's free faces can set its gap. The melt's height is fixed by an assumed volume for each oxide, which the added thickness mostly repeats.", "note": "This is one small glass. Its step scatters from glass to glass by 0.6 to 1.2 V, depending on the layer, so only the mean of many is a prediction. A state's shares are as our DFT code divides it among the atoms, and another division would give other shares.", "caution": "Some of these results are doubtful; see the notes after them.", "zero_of_the_shifts": "The blank only adds HfO₂ to HfO₂, which should shift nothing, yet its vacuum step lies 0.26 ± 0.05 V from that of the stack with no layer, for an unknown cause. So the zero of these shifts is unsure by about that much, and those from the blank were mostly more negative than the measured ones.", "threshold_shift_of_all_cells_V": {"mean": -0.432, "standard_error": 0.078, "cells": 127, "mean_from_the_stack_with_no_layer": -0.169}, "r2SCAN": {"vacuum_step_hafnia_less_silica_eV": -0.6, "slab_gap_eV": 4.315, "highest_filled_state_shares": {"Si": 0.0, "O": 0.95, "Hf": 0.05, "Sc": 0.0, "Dy": 0.0}, "lowest_empty_state_shares": {"Si": 0.04, "O": 0.48, "Hf": 0.23, "Sc": 0.19, "Dy": 0.07}, "threshold_shift_V": -0.818, "largest_force_left_eV_per_angstrom": 0.119, "dopants": {"Dy": {"effective_coordination_number": 4.66, "oxygen_bond_angstrom": 2.225, "share_of_its_oxygens_on_Si": 0.38, "share_of_its_oxygens_on_Hf": 0.71}, "Sc": {"effective_coordination_number": 5.25, "oxygen_bond_angstrom": 2.114, "share_of_its_oxygens_on_Si": 0.4, "share_of_its_oxygens_on_Hf": 0.7}}, "Si_O_Si_bridges": 41, "oxygens_on_one_Si": 14, "O_O_bonds": 0}, "structure_from_the_learned_potentials": {"cell_angstrom": [10.5, 10.5, 29.0], "elements": "Si O O Si Si Si Si O O Si Si O Si O O O O O O Si O O Si O O O O Si O Si O Si O O O O O O Si O O O Si O Si O Si Si O Si O Si Si O O Si O O O O O O O Si O Si O O O O O O O O O Hf Hf Hf O O O Hf O Hf O Hf O Hf Hf Hf O O O Hf O O Hf Hf O O Hf Hf O O O Hf O O Hf O O Hf O O O O O Hf Hf O O Hf O O Hf O O Hf Hf O O O O O O O O O O O Hf O O O Sc O O Dy O O O Dy O Dy O Dy O O O Sc Dy O O Dy", "tags": "00011000001101010111011001100101111101110100111110001101111001001010101012121222221222212211211211212121112211121121212211221222211121121121112211111111111111111111", "positions_angstrom": [[0.76, 0.581, 5.844], [4.452, 4.374, 8.01], [8.65, 3.185, 6.733], [4.021, 5.804, 11.282], [8.968, 3.76, 10.254], [4.683, 7.5, 6.543], [5.706, 1.906, 5.936], [0.191, 9.733, 6.551], [2.17, 0.05, 5.192], [8.631, 1.666, 6.144], [7.091, 6.066, 10.708], [3.449, 7.16, 10.616], [9.533, 9.768, 7.693], [1.815, 3.637, 14.059], [4.379, 6.017, 5.931], [9.794, 4.063, 11.6], [1.183, 1.844, 6.769], [8.654, 8.924, 13.14], [7.484, 4.48, 10.476], [7.117, 9.133, 13.554], [5.341, 3.475, 5.672], [5.442, 10.068, 9.508], [9.562, 7.487, 16.555], [3.704, 10.429, 7.447], [3.813, 7.754, 7.899], [1.893, 0.361, 10.685], [0.236, 8.995, 11.478], [9.352, 4.511, 7.337], [2.787, 3.875, 6.033], [3.134, 3.682, 13.107], [4.206, 8.718, 5.553], [8.262, 1.552, 11.637], [10.224, 10.054, 9.141], [0.207, 7.189, 13.342], [3.344, 5.287, 12.682], [4.747, 1.305, 15.492], [7.197, 1.58, 5.394], [6.095, 9.017, 12.219], [3.108, 4.522, 8.917], [5.597, 6.027, 11.362], [8.646, 0.603, 7.386], [3.684, 4.496, 10.397], [1.56, 3.396, 6.981], [2.054, 3.38, 8.526], [2.818, 7.393, 9.118], [2.888, 2.512, 11.968], [0.896, 9.644, 10.184], [3.228, 1.242, 10.976], [1.748, 8.556, 9.315], [7.62, 7.162, 7.692], [9.89, 1.242, 5.151], [4.726, 0.668, 8.477], [5.754, 10.204, 11.142], [7.437, 2.64, 12.607], [8.622, 8.436, 7.689], [10.269, 8.699, 13.008], [7.2, 6.853, 9.279], [3.896, 1.616, 9.537], [9.542, 1.087, 12.438], [9.582, 4.357, 8.933], [0.354, 4.46, 6.702], [7.992, 6.363, 12.013], [4.675, 0.869, 5.217], [4.265, 4.461, 6.386], [6.924, 0.075, 14.4], [3.661, 10.243, 5.821], [2.278, 5.915, 8.696], [8.454, 5.859, 7.108], [0.532, 9.731, 14.039], [5.608, 1.663, 7.554], [8.662, 2.191, 10.184], [6.298, 7.531, 6.805], [6.6, 6.4, 19.351], [6.528, 1.519, 23.847], [5.08, 8.643, 20.185], [5.09, 1.518, 22.321], [2.443, 9.904, 18.825], [10.345, 5.013, 22.317], [6.202, 10.267, 22.034], [8.973, 5.012, 23.785], [3.676, 6.773, 21.842], [10.34, 1.517, 22.318], [9.184, 6.184, 15.665], [5.088, 8.519, 22.327], [3.674, 10.271, 21.839], [7.675, 10.266, 23.419], [8.934, 3.258, 21.834], [4.333, 6.887, 19.701], [7.678, 6.766, 23.419], [7.679, 3.263, 23.417], [10.132, 8.429, 20.254], [6.802, 5.2, 16.8], [3.717, 8.523, 23.799], [3.454, 2.902, 19.726], [7.186, 3.432, 19.214], [8.928, 6.768, 21.834], [8.39, 7.141, 19.84], [9.426, 10.225, 19.618], [1.276, 8.518, 23.846], [4.69, 4.908, 20.186], [2.425, 6.768, 23.424], [9.041, 3.217, 19.599], [6.211, 3.266, 22.026], [9.658, 3.816, 17.729], [4.426, 6.306, 17.747], [0.656, 9.985, 16.057], [0.962, 3.265, 22.026], [6.534, 5.014, 23.847], [7.928, 0.434, 16.414], [1.76, 1.191, 15.594], [2.008, 4.169, 19.399], [2.427, 3.265, 23.42], [0.698, 7.667, 16.294], [10.048, 1.556, 20.209], [0.954, 6.767, 22.033], [4.351, 3.314, 17.914], [0.952, 10.269, 22.033], [6.016, 10.304, 19.226], [2.423, 10.269, 23.423], [8.969, 8.518, 23.789], [9.589, 3.943, 14.364], [2.762, 7.194, 16.848], [3.718, 1.518, 23.795], [3.683, 3.264, 21.838], [5.878, 4.632, 18.444], [6.203, 6.768, 22.035], [1.282, 5.015, 23.846], [10.339, 8.518, 22.319], [5.094, 5.015, 22.322], [9.741, 0.98, 15.774], [6.47, 9.773, 17.215], [7.687, 9.018, 19.685], [8.925, 10.268, 21.832], [2.411, 1.28, 19.38], [5.198, 1.443, 20.161], [6.529, 8.517, 23.849], [0.461, 10.094, 18.206], [4.414, 0.425, 11.768], [1.276, 1.521, 23.848], [6.557, 8.054, 14.619], [8.267, 4.541, 12.884], [2.536, 9.343, 16.778], [3.722, 5.016, 23.791], [8.968, 1.512, 23.792], [8.356, 4.154, 16.097], [9.093, 9.019, 16.297], [2.575, 7.705, 18.958], [5.752, 6.215, 15.189], [9.734, 5.077, 20.139], [7.125, 0.511, 11.213], [6.881, 4.514, 14.325], [0.628, 5.314, 18.406], [4.293, 10.203, 18.19], [3.215, 2.683, 16.028], [3.96, 7.545, 15.365], [0.639, 5.607, 14.601], [9.38, 6.972, 18.089], [8.076, 0.797, 18.471], [4.37, 3.415, 14.118], [6.163, 2.273, 14.368], [0.221, 1.871, 14.017], [7.365, 2.338, 15.957], [1.921, 5.372, 16.471], [4.746, 9.73, 15.958]]}, "structure_after_r2SCAN": {"cell_angstrom": [10.5, 10.5, 29.0], "elements": "Si O O Si Si Si Si O O Si Si O Si O O O O O O Si O O Si O O O O Si O Si O Si O O O O O O Si O O O Si O Si O Si Si O Si O Si Si O O Si O O O O O O O Si O Si O O O O O O O O O Hf Hf Hf O O O Hf O Hf O Hf O Hf Hf Hf O O O Hf O O Hf Hf O O Hf Hf O O O Hf O O Hf O O Hf O O O O O Hf Hf O O Hf O O Hf O O Hf Hf O O O O O O O O O O O Hf O O O Sc O O Dy O O O Dy O Dy O Dy O O O Sc Dy O O Dy", "tags": "00011000001101010111011001100101111101110100111110001101111001001010101012121222221222212211211211212121112211121121212211221222211121121121112211111111111111111111", "positions_angstrom": [[0.76, 0.581, 5.844], [4.452, 4.374, 8.01], [8.65, 3.185, 6.733], [3.997, 5.801, 11.27], [8.929, 3.707, 10.21], [4.683, 7.5, 6.543], [5.706, 1.906, 5.936], [0.191, 9.733, 6.551], [2.17, 0.05, 5.192], [8.631, 1.666, 6.144], [7.07, 6.023, 10.675], [3.448, 7.165, 10.6], [9.533, 9.768, 7.693], [1.754, 3.527, 13.95], [4.379, 6.017, 5.931], [9.757, 3.971, 11.56], [1.183, 1.844, 6.769], [8.604, 8.789, 13.06], [7.446, 4.434, 10.426], [7.056, 8.965, 13.447], [5.341, 3.475, 5.672], [5.429, 10.024, 9.445], [9.413, 7.323, 16.361], [3.704, 10.429, 7.447], [3.813, 7.754, 7.899], [1.87, 0.35, 10.699], [0.198, 8.918, 11.392], [9.352, 4.511, 7.337], [2.787, 3.875, 6.033], [3.1, 3.666, 13.057], [4.206, 8.718, 5.553], [8.242, 1.467, 11.547], [10.228, 10.075, 9.124], [0.174, 7.065, 13.19], [3.292, 5.279, 12.656], [4.596, 1.158, 15.213], [7.197, 1.58, 5.394], [6.083, 8.876, 12.075], [3.098, 4.532, 8.905], [5.579, 5.979, 11.342], [8.646, 0.603, 7.386], [3.656, 4.499, 10.385], [1.56, 3.396, 6.981], [2.054, 3.38, 8.526], [2.81, 7.397, 9.106], [2.967, 2.482, 11.927], [0.888, 9.637, 10.163], [3.236, 1.191, 10.961], [1.766, 8.583, 9.28], [7.62, 7.162, 7.692], [9.89, 1.242, 5.151], [4.726, 0.668, 8.477], [5.741, 10.11, 11.072], [7.433, 2.544, 12.532], [8.622, 8.436, 7.689], [10.218, 8.576, 12.905], [7.18, 6.832, 9.26], [3.894, 1.598, 9.532], [9.54, 0.974, 12.296], [9.582, 4.357, 8.933], [0.354, 4.46, 6.702], [7.987, 6.302, 11.963], [4.675, 0.869, 5.217], [4.265, 4.461, 6.386], [6.843, -0.086, 14.262], [3.661, 10.243, 5.821], [2.266, 5.922, 8.681], [8.454, 5.859, 7.108], [0.465, 9.605, 13.941], [5.608, 1.663, 7.554], [8.603, 2.145, 10.097], [6.298, 7.531, 6.805], [6.408, 6.221, 19.166], [6.336, 1.303, 23.638], [4.883, 8.465, 19.96], [4.898, 1.302, 22.112], [2.344, 9.723, 18.675], [10.153, 4.797, 22.108], [6.01, 10.051, 21.825], [8.781, 4.796, 23.576], [3.484, 6.557, 21.632], [10.148, 1.301, 22.109], [9.042, 6.047, 15.424], [4.896, 8.303, 22.118], [3.482, 10.055, 21.63], [7.483, 10.05, 23.21], [8.742, 3.042, 21.624], [4.192, 6.678, 19.496], [7.486, 6.549, 23.21], [7.487, 3.046, 23.208], [9.949, 8.2, 20.043], [6.692, 5.047, 16.656], [3.525, 8.307, 23.59], [3.3, 2.73, 19.531], [7.073, 3.248, 19.007], [8.736, 6.552, 21.625], [8.221, 6.93, 19.629], [9.265, 10.014, 19.425], [1.084, 8.302, 23.637], [4.537, 4.687, 19.977], [2.233, 6.552, 23.214], [8.92, 3.009, 19.401], [6.019, 3.05, 21.817], [9.568, 3.638, 17.552], [4.301, 6.12, 17.524], [0.533, 9.849, 15.948], [0.77, 3.049, 21.817], [6.342, 4.798, 23.638], [7.793, 0.271, 16.244], [1.638, 1.061, 15.512], [1.871, 4.009, 19.222], [2.235, 3.049, 23.211], [0.553, 7.488, 16.133], [9.899, 1.339, 20.012], [0.762, 6.551, 21.824], [4.229, 3.127, 17.728], [0.76, 10.052, 21.824], [5.866, 10.12, 19.026], [2.231, 10.053, 23.214], [8.777, 8.302, 23.58], [9.527, 3.788, 14.289], [2.635, 7.036, 16.669], [3.526, 1.302, 23.586], [3.491, 3.048, 21.628], [5.751, 4.434, 18.266], [6.011, 6.552, 21.826], [1.09, 4.799, 23.637], [10.147, 8.302, 22.11], [4.902, 4.799, 22.113], [9.611, 0.839, 15.638], [6.318, 9.62, 17.01], [7.521, 8.806, 19.464], [8.733, 10.052, 21.623], [2.272, 1.102, 19.187], [5.042, 1.242, 19.961], [6.337, 8.301, 23.64], [0.346, 9.896, 18.073], [4.406, 0.326, 11.719], [1.084, 1.305, 23.638], [6.446, 7.878, 14.474], [8.222, 4.467, 12.839], [2.406, 9.174, 16.616], [3.53, 4.8, 23.582], [8.776, 1.296, 23.583], [8.246, 3.996, 15.979], [8.956, 8.868, 16.16], [2.442, 7.51, 18.757], [5.594, 6.046, 15.074], [9.581, 4.878, 19.944], [7.092, 0.436, 11.149], [6.794, 4.388, 14.202], [0.493, 5.166, 18.232], [4.159, 10.076, 17.965], [3.115, 2.554, 15.879], [3.813, 7.401, 15.178], [0.553, 5.483, 14.473], [9.19, 6.755, 17.872], [7.926, 0.624, 18.302], [4.317, 3.447, 14.103], [6.06, 2.166, 14.214], [0.138, 1.76, 13.941], [7.226, 2.193, 15.807], [1.799, 5.209, 16.323], [4.581, 9.586, 15.763]]}, "notes_on_the_results": {"known_limit": "Where our DFT code holds a lanthanide's 4f shell in the core, it uses pslibrary's PAW files with an added f projector. That projector was set by agreement with VASP, so a repeat in VASP isn't wholly independent. "}, "run_times": ["melt and quench of 2 cells with the learned potential PET-MAD, 64 runs (164 atoms): 2,870 to 5,125 s each on 4 vCPUs (AMD EPYC).", "r²SCAN relaxation in our DFT code, 128 runs (164 atoms): 122 to 1,159 s each on 16 vCPUs (AMD EPYC, Intel Xeon).", "HSE06 single point in our DFT code, 4 runs (164 atoms): 461 to 818 s each on 16 vCPUs (AMD EPYC, Intel Xeon)."]}